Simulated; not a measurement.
{"formula": "Ti3Fe", "space_group": "Cmcm", "property": "orbital make-up of the electronic states", "method": {"name": "r²SCAN, with Löwdin's projections of the states", "program": "our DFT code", "known_error": "In our tests on 61 crystals, our DFT code and VASP agreed within 0.05 eV on a centre and 1 point on a share nine times in ten, but another choice of orbitals often changes a share by 10 to 60% of itself, and typically moves a centre by 0.1 eV, or by 0.3 for an early metal's d and 0.7 for a metal's p."}, "notes": ["Our DFT code projects the states on free atoms' orbitals, made orthogonal by Löwdin's method, and our own script averages over energy, so counts and shares are approximate.", "A shell's centre is the mean energy of the middle 80% of its filled states, over all its element's atoms, and its marks are the means around their 10% and 90% points. Its count includes its share of the bonds, so a formally empty shell has one too.", "Energies are from the Fermi level, and states are counted down to −12 eV, or −17 for Ti 3d. A shell may have gaps between its marks, so its centre is a mean and needn't be a level. Weight in a distant band can pull a mark far out, and the centre too.", "Densities of states are of both spins, and are converged to about 5%, except beside narrow peaks and in dips. Those at the Fermi level are averaged over about 0.1 eV, so beside a steep edge they take in its tail.", "The rest of the states lies in shells that aren't named, such as most elements' outer s, or in no orbital, as between the atoms. Most metals' empty p shells aren't projected on, so their neighbours' counts and shares take in part of that weight.", "The remaining notes are on the crystal's structure and ground state.", "r²SCAN puts the magnetic metals Cr, Fe and Co too low in energy beside many of their compounds, so one that has been made can seem unstable, most of all where that element is among its competing phases.", "r²SCAN can give a metal moments that are too large, or that the real one lacks, and can choose the wrong order."], "values": {"filled_shells": {"Ti 3d": {"electrons_per_atom": 2.9, "centre_eV": -1.47, "lower_mark_eV": -3.1, "upper_mark_eV": -0.3}, "Fe 3d": {"electrons_per_atom": 6.9, "centre_eV": -2.09, "lower_mark_eV": -3.2, "upper_mark_eV": -0.8}}, "states_at_the_fermi_level_per_eV_per_atom": 1.12, "mean_states_per_eV_per_atom_in_ranges_from_the_fermi_level": {"−1.5 to 0 eV": 1.24, "−0.3 to 0 eV": 1.01, "0 to 0.3 eV": 0.99, "0 to 1.5 eV": 1.19}, "shares_at_the_fermi_level_percent": {"Ti 3d": 71, "Fe 3d": 13, "the rest": 15}, "states_at_the_fermi_level_per_eV_per_atom_of_its_element": {"Ti 3d": 1.07, "Fe 3d": 0.58}}, "structure": {"cell": {"a": 3.013, "b": 10.16, "c": 8.173}, "sites": [["Ti", "4c", 0, 0.0645, 0.25], ["Ti", "8f", 0, 0.366, 0.0583], ["Fe", "4c", 0, 0.7602, 0.25]], "relaxed_in": "r²SCAN", "starting_structure": "a calculated one from the Alexandria database"}, "ground_state": {"method": "r²SCAN", "program": "our DFT code", "energy_above_hull_meV_per_atom": 98, "magnetic_order": "antiferromagnetic"}, "notes_on_the_results": {"notes": ["Within 1.5 eV of the Fermi level the density of states, per eV and atom and averaged over about 0.1 eV, is highest (1.62) at −1.00 eV. Within 1.5 eV of the Fermi level it is lowest (0.82) at −0.25 eV.", "The remaining notes are on the crystal's structure and ground state.", "Another structure of this formula, one from Alexandria in space group Immm, lies 62 meV per atom below the crystal."]}, "run_times": {"this_property": ["Our DFT code, r²SCAN single point with density of states (16 atoms, 240 k-points, 1,232-point k-mesh for the density of states, spin-polarised): 1.9 min on 16 vCPUs (AMD EPYC)."]}}